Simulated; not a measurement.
{"formula": "HgBeTe2", "space_group": "I-42d", "property": "point defect", "of": {"defect": "Hg on Te's site"}, "method": {"name": "HSE06 supercell at one k-point, with the atoms held where r²SCAN+rVV10 left them after a search in PBEsol, and corrected for its size", "program": "VASP 6.6.1, with our DFT code for the band gap and the permittivities, and pydefect 0.10.1 for the correction", "known_error": "This sort of defect wasn't checked systematically, but donors' levels deeper than 0.1 eV were 0.3 eV from measured ones on average, and anion vacancies' 0.5 eV."}, "notes": ["Charges from +2 to −4 were calculated, in a supercell of 48 atoms whose images lie 11.3 Å apart. There, at one mean-value k-point, away from Γ, VASP relaxed 23 defect structures with PBEsol, and then, with r²SCAN+rVV10, the best at each charge that the defect held. A relaxation stops, often at its first step in the second functional, once it is predicted to gain under 4 meV more in the first or 8 meV in the second, and that gain is counted. One that runs out of steps may have up to 50 meV left. The size correction (after Kumagai and Oba) uses a static permittivity of 14.5 to 15.0 by axis.", "Only the nearest neighbours are listed, so longer bonds may be left out.", "The remaining notes are on the crystal's structure and ground state.", "The gap in r²SCAN+rVV10 is typically 20 to 30% too narrow, by our tests.", "With spin–orbit coupling a gap in r²SCAN+rVV10 is usually too narrow, so it needn't be nearer the real one than the gap without."], "structure": {"cell": {"a": 6.127, "c": 11.804}, "sites": [["Hg", "4a", 0, 0, 0], ["Be", "4b", 0, 0, 0.5], ["Te", "8d", 0.3021, 0.25, 0.125]], "relaxed_in": "r²SCAN+rVV10", "starting_structure": "a calculated one from the Alexandria database"}, "values": {"host_band_gap_eV": 1.91, "stable_charges": [2, 0, -2], "further_charges_may_be_stable": true, "transition_levels": [{"charges": "+2/0", "above_valence_band_eV": 0.83, "below_conduction_band_eV": 1.08}, {"charges": "0/-2", "above_valence_band_eV": 1.43, "below_conduction_band_eV": 0.48}]}, "ground_state": {"method": "r²SCAN+rVV10", "program": "our DFT code", "energy_above_hull_meV_per_atom": 13, "magnetic_order": "none"}, "notes_on_the_results": {"notes": ["VASP then ran HSE06 on five of the defect's structures and on the perfect cell, with the atoms held. Those are the states that were stable in r²SCAN or might become so, and the hybrid hasn't tested any other charge. The valence-band top is the perfect cell's highest level, moved by r²SCAN's step from its k-point to the true top, and the gap of 1.9 eV is HSE06's by our DFT code. These values leave out spin–orbit coupling, which narrows the ground state's gap by 0.27 eV.", "As the Fermi level rises through the gap, the defect's charge goes from +2 to 0, then −2. (+2/0) lies 0.83 eV above the valence-band top and 1.08 eV below the conduction-band bottom. It takes more than one electron at once (negative U), and there the charge +1 lies 0.15 eV higher. (0/−2) lies 1.43 eV above the valence-band top and 0.48 eV below the conduction-band bottom. It takes more than one electron at once, but there the charge −1 lies 0.04 eV higher, so near that a negative U isn't shown.", "Counting from the valence-band top, the study from r²SCAN+rVV10's energies, in the same gap, has (+2/0) at 0.67 eV; (0/−2) at 1.32 eV.", "At a charge of −2, it has 1 Be at 2.25 Å and 2 Hg at 2.69 to 2.84 Å, where Te had 2 Be at 2.45 Å and 2 Hg at 2.82 Å (of which 1 Be is now 2.92 Å away), and lies 0.9 Å off the site, and one Hg atom has moved 1.7 Å off its site. At a charge of 0, it has 1 Be at 2.42 Å and 2 Hg at 2.85 to 2.97 Å, where Te had 2 Be at 2.45 Å and 2 Hg at 2.82 Å (of which 1 Be is now 3.00 Å away), and lies 0.9 Å off the site, and one Hg atom has moved 1.7 Å off its site. At a charge of +2, it has 2 Be at 2.69 to 2.75 Å and 2 Hg at 3.23 to 3.30 Å, where Te had 2 Be at 2.45 Å and 2 Hg at 2.82 Å."]}, "run_times": {"this_property": ["Our DFT code, r²SCAN single point, 2 runs (8 atoms): 9 s (75 k-points) and 15 s (200 k-points) on 4 vCPUs (AMD EPYC).", "Our DFT code, r²SCAN single point with band energies, 3 runs (8 atoms): from 8 s (5×5×5 k-mesh, bands at 4 k-points) to 14 s (75 k-points, bands at 19 k-points) on 4 vCPUs (AMD EPYC), summing to 36 s.", "Our DFT code, HSE06 single point with band energies (8 atoms, 75 k-points, bands at 3 k-points): 49 s on 16 vCPUs (AMD EPYC).", "Our DFT code, r²SCAN DFPT Γ-point phonons, permittivity and Born charges with their ground state (8 atoms, 5×5×5 k-mesh, 7×7×7 k-mesh for the density and further k-points of its own for the field's response): 84 s on 16 vCPUs (AMD EPYC).", "pydefect, finite-size charge corrections, 30 runs: 2 to 3 s each on 4 vCPUs, summing to 63 s.", "Its runs, timed or not, include those on the perfect crystal, and the semilocal search for the defect's structures."]}}